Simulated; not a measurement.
{"formula": "InGeF3", "space_group": "P2_1", "property": "orbital make-up of the electronic states", "method": {"name": "r²SCAN+rVV10, with Löwdin's projections of the states", "program": "our DFT code", "known_error": "In our tests on 61 crystals, our DFT code and VASP agreed within 0.05 eV on a centre and 1 point on a share nine times in ten, but another choice of orbitals often changes a share by 10 to 60% of itself, and typically moves a centre by 0.1 eV, or by 0.3 for an early metal's d and 0.7 for a metal's p."}, "notes": ["Our DFT code projects the states on free atoms' orbitals, made orthogonal by Löwdin's method, and our own script averages over energy, so counts and shares are approximate.", "A shell's centre is the mean energy of the middle 80% of its filled states, over all its element's atoms, and its marks are the means around their 10% and 90% points. Its count includes its share of the bonds, so a formally empty shell has one too.", "What a shell has below the lowest energy that is counted, as in the 2s bands of N, O and F, is left out, so its count can be short.", "Energies are from the valence-band top, and states are counted down to −12 eV, or −17 for In 5s and Ge 4s. A shell may have gaps between its marks, so its centre is a mean and needn't be a level. Weight in a distant band can pull a mark far out, and the centre too.", "The shares of the highest filled and the lowest empty state are means over any states that are degenerate with them. Those within 0.3 eV can differ, since a flatter band nearby can outweigh that state.", "The rest of the states lies in shells that aren't named, such as most elements' outer s, or in no orbital, as between the atoms.", "These states are calculated without spin–orbit coupling, which would split In 5p.", "The remaining notes are on the crystal's structure and ground state.", "The gap of a halide in r²SCAN+rVV10 is typically 25 to 35% too narrow, by our tests."], "caution": "The crystal's structure or ground state is in some doubt; see the notes after the results.", "values": {"filled_shells": {"In 5s": {"electrons_per_atom": 1.8, "centre_eV": -1.88, "lower_mark_eV": -5.7, "upper_mark_eV": -0.4}, "In 5p": {"electrons_per_atom": 0.6, "centre_eV": -3.86, "lower_mark_eV": -6.5, "upper_mark_eV": -1.2}, "Ge 4s": {"electrons_per_atom": 1.4, "centre_eV": -5.08, "lower_mark_eV": -8.9, "upper_mark_eV": -0.5}, "Ge 4p": {"electrons_per_atom": 1.1, "centre_eV": -4.28, "lower_mark_eV": -6.2, "upper_mark_eV": -1.0}, "F 2p": {"electrons_per_atom": 5.6, "centre_eV": -4.88, "lower_mark_eV": -6.9, "upper_mark_eV": -3.4}}, "shares_within_0.3_eV_of_the_valence_band_top_percent": {"In 5s": 39, "Ge 4s": 25, "F 2p": 23, "Ge 4p": 9, "In 5p": 2, "the rest": 1}, "shares_within_0.3_eV_of_the_conduction_band_bottom_percent": {"In 5p": 73, "Ge 4p": 10, "F 2p": 5, "Ge 4s": 5, "In 5s": 1, "the rest": 6}, "shares_of_the_highest_filled_state_percent": {"In 5s": 37, "Ge 4s": 29, "F 2p": 21, "Ge 4p": 10, "In 5p": 2, "the rest": 1}, "shares_of_the_lowest_empty_state_percent": {"In 5p": 76, "Ge 4p": 9, "F 2p": 5, "Ge 4s": 3, "the rest": 6}}, "structure": {"cell": {"a": 4.71, "b": 8.016, "c": 4.832, "beta": 100.68}, "sites": [["In", "2a", 0.032, 0, 0.4898], ["Ge", "2a", 0.4434, 0.2398, 0.9621], ["F", "2a", 0.4152, 0.0698, 1.2183], ["F", "2a", 0.1587, 0.7273, 0.9549], ["F", "2a", 0.4455, 0.3932, 1.2447]], "relaxed_in": "r²SCAN+rVV10", "starting_structure": "a calculated one from the Alexandria database"}, "ground_state": {"method": "r²SCAN+rVV10", "program": "our DFT code", "energy_above_hull_meV_per_atom": 220, "magnetic_order": "none"}, "notes_on_the_results": {"notes": ["The remaining notes are on the crystal's structure and ground state.", "The crystal's relaxation moved far from the starting structure.", "Another structure of this formula, one built by analogy in space group P2_1/m, lies 12 meV per atom below the crystal."]}, "run_times": {"this_property": ["Our DFT code, r²SCAN+rVV10 single point with density of states (10 atoms, 108 k-points, 1,008-point k-mesh for the density of states): 31 s on 16 vCPUs (AMD EPYC)."]}}